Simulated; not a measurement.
{"material": "P2₁ HfZrO₄(001) on Fm-3m NbN(100)", "what": "A dielectric film's permittivity, and the inverse capacitance of its ideal interface, calculated in r²SCAN+rVV10", "check_against_measurements": "The interface capacitance from this method failed its check against measurements, so it is only an ideal, abrupt interface's and shouldn't be taken for a real device's. On six measured capacitors it did worse than guessing, being about 60 m²/F too low for two of amorphous Al₂O₃, for which sapphire stood in, and from 7 too low to 9 too high for the others. The permittivities were far better than guessing, but also missed the bars that were set beforehand: the static one through a few crystals with soft modes, and the electronic one narrowly.", "cell": {"method": "Both lattices are from r²SCAN+rVV10 in VASP, and the electrode is strained to fit the film. This is the pair's smallest fit, whose faces needn't be those that would grow. The learned potential PET-MAD, with D3's dispersion, relaxed 32 placings and chose the endings and how the two lie. r²SCAN+rVV10 in our DFT code then relaxed the stack to 0.01 eV/Å, within any symmetry that it nearly had, and with the electrode's last 3 Å held where that potential left it. The DFT runs have no spin. It wasn't searched for unstable modes, and nothing tests whether the two would react.", "film": {"bulk_lattice_lengths_A": [5.039, 5.06, 5.247], "atoms": 120, "thickness_between_outer_atoms_A": 25.6, "plane_at_the_interface_before_relaxing": "2 O"}, "electrode": {"bulk_lattice_lengths_A": [4.404, 4.404, 4.404], "atoms": 50, "thickness_between_outer_atoms_A": 9.0, "plane_at_the_interface_before_relaxing": "5 Nb and 5 N", "strain_in_the_plane": "+2.8% and +2.3%"}, "shortest_distance_across": "2.08 Å, from the electrode's Nb to the film's O"}, "warnings": ["The film is one ordered cell that stands in for an alloy, and its face is named on that cell's axes."], "definitions": "The permittivity is along the film's normal. For a film of thickness t, 1/C per area is t/(ε ε₀) plus this one interface's inverse capacitance, and a capacitor's other interface adds its own. t counts from where the film would begin if all its atoms had the density of its middle, and each Å by which that plane is moved into the film adds 11.29/ε m²/F. A negative value only means that the film acts thinner than t. The added oxide thickness is the same quantity in Å of SiO₂. The electrode's imperfect screening is included. A small part of that, the Fermi level's rise within its bands, was worked out from its levels outside the program. Here t counts from 1.21 Å above the electrode's highest atom. Our DFT code's own output counts t from the input's dielectric_boundary, midway between the two sides, and lacks that small part, so it prints another value.", "with_relaxed_ions": {"method": "r²SCAN+rVV10, on 4×4 k-points with 0.15 eV of Gaussian smearing. A charged sheet over the film draws in 3×10¹² electrons per cm², and the values come from a straight line through the potential's change in the film. The ions relax in its field, at 0 K, with the film free along its normal and in shear but clamped in its plane. Constant forces cancel those that the first relaxation left.", "program": "Our DFT code (PAW, 500 eV)", "known_error": "The permittivity was a median of 4% from measurements at room temperature, on 39 crystals, but four of the five measured above 30 came out 18 to 110% too high. The inverse capacitance failed its check, and in trials on about 40 stacks a thicker film, a tighter relaxation or an electrode's finer k-mesh moved it by up to 0.8 m²/F, but for one that then fell into another structure.", "warnings": ["Some of these results are doubtful; see the notes after them."], "errors_from_the_lines_bend_and_any_leak_alone": {"permittivity": 0.2, "inverse_capacitance_m2_per_F": 0.08}, "static_permittivity": 19.9, "inverse_interface_capacitance_m2_per_F": -0.1, "added_oxide_thickness_A": 0.0, "notes_on_the_results": {"warnings": ["The gate stack's results may be inaccurate because the permittivity varies by 1.0% near the middle of the film. Use a thicker film of one material."]}}, "with_frozen_ions": {"method": "r²SCAN+rVV10, on 4×4 k-points with 0.15 eV of Gaussian smearing. A charged sheet over the film draws in 3×10¹² electrons per cm², and the values come from a straight line through the potential's change in the film. The ions are frozen.", "program": "Our DFT code (PAW, 500 eV)", "known_error": "The permittivity was 5% too high on average, against 36 measured crystals. This inverse capacitance wasn't compared with measurements. A k-mesh twice as fine moved it by up to 0.3 m²/F on ten electrodes. VASP repeated it within 0.5 on five of the six stacks that had a value in both codes.", "errors_from_the_lines_bend_and_any_leak_alone": {"permittivity": 0.02, "inverse_capacitance_m2_per_F": 0.2}, "electronic_permittivity": 4.79, "inverse_interface_capacitance_m2_per_F": -1.5, "added_oxide_thickness_A": -0.5}, "bulk_crystal": {"method": "The dielectric response of the film's bulk crystal in r²SCAN+rVV10, along the film's normal, at 0 K and in a fixed cell", "program": "our DFT code", "known_error": "Against measurements, the electronic value was 5% too high on average (41 crystals). The static one was a median of 5% off (43), but up to 60% too high where a mode is soft, and over three times too high in rutile.", "pressure_at_this_lattice_GPa": 0.3, "static_permittivity": 19.9, "electronic_permittivity": 4.82}, "structure": {"about": "As relaxed above. The first 120 atoms are the film's.", "cell_in_the_plane_A": [[5.039, 5.06], [-5.039, 5.06]], "symbols": "O O Hf Hf O O O O Zr Zr O O O O Hf Hf O O O O Zr Zr O O O O Hf Hf O O O O Zr Zr O O O O Hf Hf O O O O Zr Zr O O O O Hf Hf O O O O Zr Zr O O O O Hf Hf O O O O Zr Zr O O O O Hf Hf O O O O Zr Zr O O O O Hf Hf O O O O Zr Zr O O O O Hf Hf O O O O Zr Zr O O O O Hf Hf O O O O Zr Zr O O Nb N Nb N Nb N Nb N Nb N Nb N Nb N Nb N Nb N Nb N Nb N Nb N Nb N Nb N Nb N Nb N Nb N Nb N Nb N Nb N Nb N Nb N Nb N Nb N Nb N", "positions_A": "0.05 6.30 42.28; 2.54 3.93 42.08; 1.25 2.52 41.35; 3.85 5.12 41.17; -2.30 6.66 40.48; 0.15 3.81 40.26; 0.14 1.29 39.69; 2.83 4.24 39.36; -1.16 7.61 38.74; 1.25 5.10 38.47; -2.80 6.84 37.85; -0.10 8.89 37.46; -0.14 6.36 37.11; 2.27 4.32 36.68; 1.22 2.56 36.12; 3.90 5.10 35.80; -2.16 6.87 35.24; 0.23 3.83 34.78; 0.23 1.30 34.53; 2.92 4.38 34.03; -1.14 7.62 33.48; 1.22 5.09 33.16; -2.84 6.92 32.61; -0.14 8.89 32.11; -0.16 6.36 31.89; 2.23 4.37 31.39; 1.21 2.56 30.86; 3.91 5.10 30.53; -2.14 6.91 29.99; 0.24 3.83 29.49; 0.24 1.30 29.29; 2.93 4.40 28.76; -1.13 7.62 28.23; 1.23 5.09 27.90; -2.84 6.93 27.36; -0.14 8.90 26.84; -0.15 6.37 26.64; 2.23 4.38 26.12; 1.21 2.56 25.60; 3.91 5.10 25.26; -2.15 6.90 24.72; 0.25 3.83 24.23; 0.24 1.31 24.04; 2.91 4.41 23.48; -1.14 7.62 22.98; 1.21 5.09 22.61; -2.82 6.94 22.04; -0.11 8.92 21.67; -0.21 6.39 21.37; 2.23 4.34 20.73; 1.16 2.57 20.31; 3.99 5.14 20.15; -2.35 6.80 19.20; 0.11 3.84 18.98; 0.18 1.27 18.83; 2.86 3.70 17.05; -0.28 7.88 17.25; 1.04 4.82 17.19; -1.04 5.96 16.76; -4.35 4.59 16.71; 0.05 1.24 42.28; -2.50 3.93 42.08; 1.25 7.58 41.35; -1.19 5.12 41.17; 2.74 6.66 40.48; 0.15 8.87 40.26; 0.14 6.35 39.69; -2.21 4.24 39.36; -1.16 2.55 38.74; -3.79 5.10 38.47; 2.24 6.84 37.85; -0.10 3.83 37.45; -0.14 1.30 37.11; -2.77 4.32 36.68; 1.22 7.62 36.12; -1.14 5.10 35.80; 2.88 6.87 35.24; 0.23 8.89 34.78; 0.23 6.37 34.53; -2.12 4.38 34.03; -1.14 2.56 33.48; -3.82 5.09 33.16; 2.20 6.92 32.61; -0.14 3.83 32.10; -0.16 1.30 31.89; -2.81 4.37 31.39; 1.21 7.62 30.86; -1.13 5.10 30.53; 2.90 6.91 30.00; 0.24 8.89 29.49; 0.24 6.36 29.29; -2.11 4.40 28.76; -1.13 2.56 28.23; -3.82 5.09 27.90; 2.19 6.93 27.37; -0.14 3.83 26.84; -0.16 1.30 26.65; -2.81 4.38 26.13; 1.21 7.63 25.60; -1.11 5.09 25.28; 2.90 6.92 24.74; 0.23 8.89 24.25; 0.24 6.35 24.02; -2.10 4.40 23.52; -1.14 2.57 22.98; -3.77 5.11 22.66; 2.19 6.90 22.08; -0.14 3.84 21.58; -0.14 1.32 21.46; -2.82 4.38 20.88; 1.14 7.64 20.33; -1.18 5.18 19.91; 2.85 6.79 19.51; -0.13 8.77 19.12; 0.36 6.35 18.79; -2.30 4.29 18.29; -1.43 2.56 17.82; -3.23 6.11 17.35; 1.96 6.74 16.86; 0.32 2.72 16.76; 2.94 3.63 6.27; -3.11 6.67 6.00; -3.11 6.68 8.18; 2.93 3.64 8.34; 2.68 3.56 10.45; -3.07 6.53 10.46; -3.10 6.80 12.70; 3.10 3.58 12.58; 2.83 3.69 14.75; -3.07 6.65 14.99; -0.08 2.62 6.27; 3.94 5.66 6.00; 3.94 5.66 8.18; -0.09 2.63 8.34; 0.12 2.66 10.47; 3.97 5.69 10.42; 3.82 5.60 12.58; -0.21 2.59 12.54; 0.10 2.72 14.67; 3.98 5.70 14.67; -1.09 5.66 6.27; -2.10 3.63 6.00; -2.11 3.64 8.18; -1.10 5.66 8.34; -1.00 5.74 10.52; -1.99 3.69 10.49; -2.19 3.65 12.73; -1.04 5.68 12.65; -1.24 5.52 14.73; -1.97 3.59 15.01; -4.12 4.64 6.27; -0.09 7.68 6.00; -0.09 7.69 8.18; -4.12 4.65 8.34; -4.08 4.43 10.48; -0.24 7.72 10.43; 0.12 7.77 12.63; -4.14 4.83 12.53; -4.03 4.60 14.65; -0.08 7.75 14.87; 1.93 6.67 6.27; 0.92 4.64 6.00; 0.92 4.65 8.18; 1.92 6.68 8.34; 1.86 6.86 10.47; 0.92 4.78 10.52; 0.99 4.51 12.78; 1.94 6.57 12.61; 2.00 6.88 14.71; 0.93 4.85 15.03"}, "run_times": ["structure search with the learned potential PET-MAD and D3 (170 atoms): 402 s on 16 vCPUs (AMD EPYC).", "r²SCAN+rVV10 relaxation of the stack in our DFT code (170 atoms): 849 s on 32 vCPUs (AMD EPYC).", "r²SCAN+rVV10 gating of the stack with frozen ions in our DFT code (170 atoms): 723 s on 32 vCPUs (AMD EPYC).", "r²SCAN+rVV10 gating of the stack with relaxed ions in our DFT code (170 atoms): 4,158 s on 60 vCPUs (Intel Xeon).", "r²SCAN+rVV10 dielectric response of the bulk crystal in our DFT code (12 atoms): 72 s on 16 vCPUs (AMD EPYC)."]}